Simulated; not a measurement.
{"formula": "SrPtIn", "space_group": "P-62m", "property": "orbital make-up of the electronic states", "method": {"name": "r²SCAN, with Löwdin's projections of the states", "program": "our DFT code", "known_error": "In our tests on 61 crystals, our DFT code and VASP agreed within 0.05 eV on a centre and 1 point on a share nine times in ten, but another choice of orbitals often changes a share by 10 to 60% of itself, and typically moves a centre by 0.1 eV, or by 0.3 for an early metal's d and 0.7 for a metal's p."}, "notes": ["Our DFT code projects the states on free atoms' orbitals, made orthogonal by Löwdin's method, and our own script averages over energy, so counts and shares are approximate.", "A shell's centre is the mean energy of the middle 80% of its filled states, over all its element's atoms, and its marks are the means around their 10% and 90% points. Its count includes its share of the bonds, so a formally empty shell has one too.", "Energies are from the Fermi level, and states are counted down to −12 eV, or −17 for In 5s and In 5p. A shell may have gaps between its marks, so its centre is a mean and needn't be a level. Weight in a distant band can pull a mark far out, and the centre too.", "Densities of states are of both spins, and are converged to about 5%, except beside narrow peaks and in dips. Those at the Fermi level are averaged over about 0.1 eV, so beside a steep edge they take in its tail.", "The rest of the states lies in shells that aren't named, such as most elements' outer s, or in no orbital, as between the atoms. Most metals' empty p shells aren't projected on, so their neighbours' counts and shares take in part of that weight.", "The empty d shell of Sr is projected on for the shares, and not for the counts.", "The d shell of Sr is wide enough to take in part of the neighbours' states, so its weight at the Fermi level can be too high.", "These states are calculated without spin–orbit coupling, which would split In 5p and Pt 5d."], "caution": "The crystal's structure or ground state is in some doubt; see the notes after the results.", "values": {"filled_shells": {"Pt 5d": {"electrons_per_atom": 9.3, "centre_eV": -2.94, "lower_mark_eV": -3.8, "upper_mark_eV": -2.2}, "In 5s": {"electrons_per_atom": 1.4, "centre_eV": -5.43, "lower_mark_eV": -7.7, "upper_mark_eV": -1.3}, "In 5p": {"electrons_per_atom": 2.3, "centre_eV": -2.6, "lower_mark_eV": -5.4, "upper_mark_eV": -0.3}}, "states_at_the_fermi_level_per_eV_per_atom": 0.52, "mean_states_per_eV_per_atom_in_ranges_from_the_fermi_level": {"−1.5 to 0 eV": 0.38, "−0.3 to 0 eV": 0.45, "0 to 0.3 eV": 0.5, "0 to 1.5 eV": 0.49}, "shares_at_the_fermi_level_percent": {"In 5p": 45, "Sr 4d": 27, "Pt 5d": 15, "In 5s": 4, "the rest": 10}, "states_at_the_fermi_level_per_eV_per_atom_of_its_element": {"Sr 4d": 0.41, "Pt 5d": 0.23, "In 5s": 0.058, "In 5p": 0.7}}, "structure": {"cell": {"a": 7.678, "c": 4.305}, "sites": [["Sr", "3f", 0.4126, 0, 0], ["Pt", "1a", 0, 0, 0], ["Pt", "2d", "1/3", "2/3", 0.5], ["In", "3g", 0.7532, 0, 0.5]], "relaxed_in": "r²SCAN", "starting_structure": "a calculated one from the Alexandria database"}, "ground_state": {"method": "r²SCAN", "program": "our DFT code", "energy_above_hull_meV_per_atom": 28, "magnetic_order": "none"}, "notes_on_the_results": {"notes": ["Within 1.5 eV of the Fermi level the density of states, per eV and atom and averaged over about 0.1 eV, is highest (0.63) at +0.70 eV. It stays above half of that from −0.78 to +1.33 eV. Within 1.5 eV of the Fermi level it is lowest (0.20) at −1.10 eV.", "The remaining notes are on the crystal's structure and ground state.", "The crystal lies 28 meV per atom above another structure of this formula, one from the Materials Project in space group Pnma."]}, "run_times": {"this_property": ["Our DFT code, r²SCAN single point with density of states, 2 runs (9 atoms, 288 k-points, 1,500-point k-mesh for the density of states): 22 to 43 s each on 16 vCPUs.", "Of these, the runs added for the analysis of the shells (methods run: r²SCAN) used 5.9 vCPU-minutes.", "Of these, the runs added for the analysis of the Fermi level (methods run: r²SCAN) used 11 vCPU-minutes.", "A calculation may also rest on runs that weren't added for it."]}}